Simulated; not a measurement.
{"formula": "Ba2HoTaO6", "space_group": "I4/m", "property": "orbital make-up of the electronic states", "method": {"name": "r²SCAN, with Löwdin's projections of the states", "program": "our DFT code", "known_error": "In our tests on 61 crystals, our DFT code and VASP agreed within 0.05 eV on a centre and 1 point on a share nine times in ten, but another choice of orbitals often changes a share by 10 to 60% of itself, and typically moves a centre by 0.1 eV, or by 0.3 for an early metal's d and 0.7 for a metal's p."}, "notes": ["Our DFT code projects the states on free atoms' orbitals, made orthogonal by Löwdin's method, and our own script averages over energy, so counts and shares are approximate.", "A shell's centre is the mean energy of the middle 80% of its filled states, over all its element's atoms, and its marks are the means around their 10% and 90% points. Its count includes its share of the bonds, so a formally empty shell has one too.", "What a shell has below the lowest energy that is counted, as in the 2s bands of N, O and F, is left out, so its count can be short.", "Energies are from the valence-band top, and states are counted down to −12 eV, or −17 for Ba 5p. A shell may have gaps between its marks, so its centre is a mean and needn't be a level. Weight in a distant band can pull a mark far out, and the centre too.", "The shares of the highest filled and the lowest empty state are means over any states that are degenerate with them. Those within 0.3 eV can differ, since a flatter band nearby can outweigh that state.", "The rest of the states lies in shells that aren't named, such as most elements' outer s, or in no orbital, as between the atoms. Most metals' empty p shells aren't projected on, so their neighbours' counts and shares take in part of that weight.", "The empty d shell of Ba is projected on for the shares, and not for the counts.", "The d shells of Ba and Ho are wide enough to take in part of the neighbours' states, so their weight in the filled states can be too high.", "These states are calculated without spin–orbit coupling, which would split Ba 5p and Ta 5d.", "The remaining notes are on the crystal's structure and ground state.", "Ho is calculated as trivalent, with its 4f electrons held in the core, so their moment and levels are left out. Its PAW file is pslibrary's, regenerated with an added f projector that was set by agreement with VASP.", "The gap in r²SCAN is usually too narrow, but the 4f levels that are left out, above all Pr's and Tb's, can really lie inside a wide gap, and make the real one narrower still.", "With spin–orbit coupling a gap in r²SCAN is usually too narrow, so it needn't be nearer the real one than the gap without.", "The ground state's values with spin–orbit coupling are our DFT code's without it, plus the changes that VASP finds in r²SCAN, since our DFT code can't add it with our PAW files that hold 4f electrons in the core."], "caution": "The crystal's structure or ground state is in some doubt; see the notes after the results.", "values": {"filled_shells": {"Ba 5p": {"electrons_per_atom": 5.9, "centre_eV": -10.62, "lower_mark_eV": -10.8, "upper_mark_eV": -9.8}, "Ho 5d": {"electrons_per_atom": 1.4, "centre_eV": -2.38, "lower_mark_eV": -5.8, "upper_mark_eV": -0.9}, "Ta 5d": {"electrons_per_atom": 2.4, "centre_eV": -3.12, "lower_mark_eV": -4.0, "upper_mark_eV": -2.6}, "O 2p": {"electrons_per_atom": 5.1, "centre_eV": -1.65, "lower_mark_eV": -3.5, "upper_mark_eV": -0.4}}, "shares_within_0.3_eV_of_the_valence_band_top_percent": {"O 2p": 96, "Ba 5d": 2, "the rest": 2}, "shares_within_0.3_eV_of_the_conduction_band_bottom_percent": {"Ta 5d": 56, "Ho 5d": 26, "Ba 5d": 10, "O 2p": 6, "the rest": 2}, "shares_of_the_highest_filled_state_percent": {"O 2p": 98, "Ba 5d": 1, "the rest": 1}, "shares_of_the_lowest_empty_state_percent": {"Ta 5d": 49, "Ho 5d": 30, "Ba 5d": 13, "O 2p": 6, "the rest": 1}}, "structure": {"cell": {"a": 5.954, "c": 8.454}, "sites": [["Ba", "4d", 0, 0.5, 0.25], ["Ho", "2a", 0, 0, 0], ["Ta", "2b", 0, 0, 0.5], ["O", "4e", 0, 0, 0.2638], ["O", "8h", 0.2423, 0.2856, 0]], "relaxed_in": "r²SCAN", "starting_structure": "a calculated one from the Materials Project"}, "ground_state": {"method": "r²SCAN", "program": "our DFT code", "energy_above_hull_meV_per_atom": 0, "magnetic_order_without_4f_moments": "none"}, "notes_on_the_results": {"notes": ["The highest energy at which Ba 5p holds most of the states is −10.38 eV, and the next band begins 6.30 eV above that.", "The remaining notes are on the crystal's structure and ground state.", "The ground state's band edges weren't searched for again with spin–orbit coupling, so its gap with that may be too wide."]}, "run_times": {"this_property": ["Our DFT code, r²SCAN single point with density of states, 2 runs (10 atoms, 6×6×6 k-mesh, 13×13×13 k-mesh for the density of states): 16 to 17 s each on 16 vCPUs (AMD EPYC).", "Of these, the runs added for the analysis of the shells (methods run: r²SCAN) used 4.3 vCPU-minutes.", "Of these, the runs added for the analysis of the band edges (methods run: r²SCAN) used 4.5 vCPU-minutes.", "A calculation may also rest on runs that weren't added for it."]}}